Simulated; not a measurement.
{"formula": "V4O7", "space_group": "P-1", "property": "sound speeds, the Debye temperature, and rough estimates of the thermal conductivity", "method": {"name": "Christoffel's equation for sound, starting from the crystal as relaxed in r²SCAN+D4", "program": "dft", "run_in": "r²SCAN+D4", "by_quantity": ["Debye temperature, longitudinal speed of sound, transverse speed of sound: r²SCAN+D4, from the elastic constants"], "in_general": "The elastic constants, from strained cells in the ground state's own method, give the speeds and the Debye temperature. Cahill's model gives the conductivity of a glass, and Slack's formula a rough one for the crystal, with no scattering calculated and the anharmonicity guessed from Poisson's ratio. In our test on 51 measured crystals, with r²SCAN's elastic constants, Slack's was typically off by a factor of 2.6, either way. The ground state's own program gives the stresses. Our own scripts fit the elastic constants to them, and apply the published formulas.", "caveats": ["The ground state's runs didn't search the filling of the open d or f shell, so a state of lower energy, perhaps with a gap, may have been missed."]}, "caution": "Some of these results are doubtful; see the notes after them.", "structure": {"cell": {"a": 5.53, "b": 6.751, "c": 6.953, "alpha": 64.42, "beta": 70.32, "gamma": 75.2}, "sites": [["V", "2i", 0.1915, 0.0974, 0.2554], ["V", "2i", 0.1852, 0.0933, 0.7586], ["V", "2i", 0.2816, 0.6262, 0.5868], ["V", "2i", 0.2855, 0.6232, 0.085], ["O", "2i", 0.0251, 0.1723, 0.0201], ["O", "2i", 0.083, 0.3872, 0.2579], ["O", "2i", 0.1737, 0.7761, 0.2975], ["O", "2i", 0.2045, 0.9458, 0.5648], ["O", "2i", 0.3535, 0.3322, 0.5915], ["O", "2i", 0.4015, 0.5324, 0.8387], ["O", "2i", 0.474, 0.8956, 0.8627]], "relaxed_in": "r²SCAN+D4", "starting_structure": "a measured one from the Crystallography Open Database"}, "values": {"longitudinal_sound_speed_of_a_polycrystal_in_km/s": 8.38, "shear_sound_speed_of_a_polycrystal_in_km/s": 4.31, "Debye_mean_of_the_sound_speeds_in_km/s": 4.8, "highest_sound_speed_in_any_direction_in_km/s": 8.85, "lowest_sound_speed_in_any_direction_in_km/s": 3.57, "acoustic_impedance_of_a_polycrystal_in_MRayl": 40.2, "Debye_temperature_from_the_elastic_constants_in_K": 665, "least_lattice_thermal_conductivity_at_300_K_by_Cahill's_model_in_W/(m_K)": 1.48, "lattice_thermal_conductivity_at_300_K_by_Slack's_formula_in_W/(m_K)": null}, "notes_on_the_results": {"notes": ["Sound, from the elastic constants by the DFT code's r²SCAN+D4: in a polycrystal 8.38 km/s lengthwise and 4.31 in shear, from a bulk modulus of 219 GPa, a shear modulus of 89.0 GPa and a density of 4.80 g/cm³. Its acoustic impedance is 40.2 MRayl.", "The three waves' speeds in km/s are 7.82, 4.86 and 4.26 along a; 8.39, 4.46 and 4.18 along b; 8.74, 4.50 and 3.74 along c. Over all directions they range from 3.57 to 8.85.", "Debye temperature: 665 K, from a mean speed of 4.80 km/s, which is over the single crystal's directions and weights the slowest waves most.", "Cahill's model gives 1.48 W/(m K) at 300 K for the conductivity that its lattice would have as a glass, which is roughly the least that it could have.", "In r²SCAN+D4 it is a metal, whose electrons carry and scatter heat, so Slack's estimate is left out.", "A strain moves atoms by up to 0.07 Å, so a constant may depend on the strain's size.", "A scan of these strained cells with the program dftd4 found no sharp step in D4."]}, "run_times": {"this_calculation": ["r²SCAN+D4 relaxation in a fixed cell for the elastic constants, 13 runs (22 atoms, 576 k-points, spin-polarised): from 7.5 min (6 steps) to 26 min (19 steps) on 16 vCPUs, summing to 2.9 h.", "r²SCAN+D4 single point for the elastic constants (22 atoms, 576 k-points, spin-polarised): 1.7 min on 16 vCPUs (AMD EPYC).", "dftd4, D4 dispersion coefficients under strain (22 atoms): 1 s on 4 vCPUs (AMD EPYC).", "Together these used 48 vCPU-hours."]}}